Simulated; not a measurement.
{"formula": "CaPtAu", "space_group": "Imma", "property": "Mössbauer parameters", "of": {"nucleus": "197Au"}, "method": {"name": "r²SCAN", "program": "dft", "known_error": "Those of linear gold(I) were 11 to 38% too small, and those of square-planar gold(III) up to 1.9 mm/s off, most of all where the measured one is near zero."}, "notes": ["Spin–orbit coupling is left out, which can move the gradients at and beside Pt and Au. In our tests it moved some heavy elements' by next to nothing, and Bi's in Bi₂Se₃ by over half.", "The line was fitted to shifts from −1.47 to +2.45 mm/s, so one outside that range may be further off."], "values": {"sites": {"Au": {"isomer_shift_mm_per_s": null, "quadrupole_splitting_mm_per_s": -3.4, "Vzz_1e21_V_per_m2": -31.7, "asymmetry": 0.25, "Vzz_axis": "at 42° to its shortest bond (to Au)"}}}, "structure": {"cell": {"a": 5.494, "b": 5.564, "c": 7.755}, "sites": [["Ca", "4e", 0, 0.25, 0.629], ["Pt", "4a", 0, 0, 0], ["Au", "4c", 0.25, 0.25, 0.25]], "relaxed_in": "r²SCAN", "starting_structure": "a calculated one from the Alexandria database"}, "ground_state": {"method": "r²SCAN", "program": "dft", "energy_above_hull_meV_per_atom": 49, "magnetic_order": "none"}, "notes_on_the_results": {"notes": ["The parameters are for atoms at rest. Velocities are for the γ ray of 77.3 keV. The splitting has the sign of eQVzz, for the ground level's tabulated quadrupole moment Q of +547 mb (Stone, IAEA, INDC(NDS)-0833, 2021).", "At Au the isomer shift comes out as +2.97 mm/s.", "By Löwdin's projections in the DFT code, Au's d orbitals hold 9.64 electrons, and dxy + dx²−y² − (dxz + dyz)/2 − dz² is +0.05, with z along the axis of Vzz. These counts move charge from anions to cations, so they compare only between sites with like neighbours, and to about 0.03 electron. A positive imbalance makes Vzz more positive, but uneven p orbitals, which aren't counted, often outweigh it.", "The isomer shift is against a source in Pt, from the density at the nucleus by a straight line that is fitted to the measured shifts of 12 sites. It misses those by nearly a fifth of their range, so the shift isn't given as a value."]}, "run_times": {"this_property": ["r²SCAN single point with electric field gradients (6 atoms, 15×15×15 k-mesh): 80 s on 4 vCPUs (Intel Xeon).", "r²SCAN single point with electric field gradients on a coarser k-mesh as a check (6 atoms, 1,536 k-points): 58 s on 4 vCPUs (Intel Xeon).", "r²SCAN single point (6 atoms, 9×9×9 k-mesh): 22 s on 4 vCPUs (AMD EPYC).", "Together these used 11 vCPU-minutes."]}}